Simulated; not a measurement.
{"formula": "Na2PdF4", "space_group": "P2_1/c", "property": "dielectric response", "method": {"name": "r²SCAN perturbation theory, at 0 K", "program": "dft", "known_error": "In our tests against measurements, in r²SCAN, electronic permittivities under 5, in transition metals' compounds, were typically 10% off (4 crystals), and static ones under 20 were 4% off (85, mostly measured at room temperature)."}, "notes": ["The indices and the reflectance, at normal incidence, hold well below the gap and above the vibrations, and the polarisability is by Clausius and Mossotti's relation. A single permittivity is a mean over directions, and the single index and the reflectance follow from the mean electronic permittivity. The principal indices are listed lowest first, and the birefringence is their spread.", "Tensors have x along a and y in the plane of a and b, and a Born tensor is that of the atom at its site's listed position, with a row for each direction of the field. An element's sites are numbered in the structure's order.", "The listed frequencies are harmonic, at Γ and transverse, with each degenerate set given once. Stability away from Γ wasn't calculated.", "The remaining notes are on the crystal's structure and ground state.", "In our tests on compounds of Rh, Ir, Pd, Pt or Au with oxygen or a halogen, the gap in r²SCAN was typically 30 to 50% narrower than HSE06's, which may itself be too wide."], "caution": "The crystal's structure or ground state is in some doubt; see the notes after the results.", "values": {"static_permittivity": 5.32, "electronic_permittivity": 2.35, "ionic_permittivity": 2.97, "refractive_index": 1.53, "principal_refractive_indices": [1.477, 1.555, 1.566], "birefringence": 0.089, "reflectance_below_the_gap": 0.044, "electronic_polarisability_Å3_per_formula_unit": 6.96, "static_permittivity_tensor": [[3.87, 0, 0.1], [0, 5.02, 0], [0.1, 0, 7.07]], "electronic_permittivity_tensor": [[2.29, 0, 0.12], [0, 2.45, 0], [0.12, 0, 2.31]], "born_charges_e": [{"site": "Na", "mean": 1.11, "tensor": [[1.04, 0.01, -0.01], [-0.01, 1.19, 0.01], [0, 0.11, 1.12]]}, {"site": "Pd", "mean": 1.6, "tensor": [[1.01, 0.25, 0.68], [0.22, 2.16, -0.16], [0.61, -0.12, 1.62]]}, {"site": "F1", "mean": -0.97, "tensor": [[-0.79, 0.27, -0.11], [0.28, -1.4, 0.34], [-0.1, 0.31, -0.71]]}, {"site": "F2", "mean": -0.95, "tensor": [[-0.75, -0.12, -0.22], [-0.15, -0.87, -0.42], [-0.21, -0.38, -1.22]]}], "infrared_active_frequencies_cm-1": [44, 46, 102, 147, 159, 169, 185, 216, 226, 229, 236, 238, 246, 269, 273, 315, 316, 493, 497, 511, 546], "permittivity_that_each_adds": [0.82, 0.0, 0.08, 0.09, 0.17, 0.03, 0.4, 0.29, 0.0, 0.01, 0.03, 0.02, 0.06, 0.38, 0.01, 0.03, 0.11, 0.22, 0.18, 0.04, 0.01], "other_optical_frequencies_cm-1": [87, 106, 124, 146, 151, 169, 185, 202, 213, 221, 244, 255, 299, 307, 431, 452, 510, 513], "highest_polar_longitudinal_frequency_cm-1": 575}, "structure": {"cell": {"a": 3.396, "b": 5.581, "c": 9.929, "beta": 93.99}, "sites": [["Na", "4e", 0.2795, 0.0437, 0.3488], ["Pd", "2a", 0, 0, 0], ["F", "4e", 0.2153, 0.1942, 0.5738], ["F", "4e", 0.2166, 0.6796, 0.661]], "relaxed_in": "r²SCAN", "starting_structure": "a calculated one from the Materials Project"}, "ground_state": {"method": "r²SCAN", "program": "dft", "energy_above_hull_meV_per_atom": 0, "magnetic_order": "none"}, "notes_on_the_results": {"notes": ["Of the 2.97 that the ions add to the mean permittivity, 0.82 comes from the vibration at 44 cm⁻¹ (kinetic energy 50% Pd, 34% F and 16% Na), 0.40 from that at 185 cm⁻¹ (65% Na and 25% Pd) and 0.38 from that at 269 cm⁻¹ (52% F and 40% Na). The polar vibrations' mean frequency, weighted by what each adds and taken over inverse squares, is 78 cm⁻¹.", "The lowest optical vibration's kinetic energy is 50% Pd, 34% F and 16% Na, and the highest one's 75% F and 24% Pd.", "The structure's symmetry forbids piezoelectricity.", "The remaining notes are on the crystal's structure and ground state.", "One compound that might be among its lowest competing phases, Na₁₇Pd₁₅F₄₈ (from the Materials Project, space group P1, with 160 atoms in its primitive cell), went uncalculated, so the energy above the hull may be too low."]}, "run_times": {"this_property": ["r²SCAN DFPT Γ-point phonons, permittivity and Born charges with their ground state (14 atoms, 84 k-points, further k-points of its own for the field's response): 41 s on 16 vCPUs (AMD EPYC)."]}}